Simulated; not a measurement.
{"series": "On amorphous HfOF₂, one Hf atom takes 3 of an anionic ligand in exchange for the surface's halide", "what_changes": "the ligand", "about": "These values are gathered from the members' own records, and the series may have further members that aren't given here. A pair of members is compared in the methods that have both. The methods disagree on it if two put it in opposite orders, each by more than any stated margin, and it's otherwise too close to tell if one is within that margin. Signs are counted likewise. A percentage is null where the mean size is within the margin. Agreement between methods doesn't show that they're right.", "quantities": [{"quantity": "the energy to take up the last ligand from its acid, in eV", "methods_and_checks": ["A model of a step in thermal atomic layer etching. Materials and reagents are varied systematically, so this pair needn't be a known or workable etch. Each value is the energy of its equation's right side less the left, so a large positive one is a very unfavourable step. What isn't in square brackets is a gas. Each gas is the one written molecule, though some would condense or form dimers, as those of Al and Ga do strongly. Plane-wave PAW DFT, with no zero-point terms. Learned potentials proposed the structures, r²SCAN+rVV10 converged them, and any other method is a single point on those. RPBE has no dispersion term, so can put a state that dispersion binds, as it does a large adsorbed molecule, far too high. This sort missed our check against the temperatures at which chlorosilanes and TiCl₄ begin to etch fluoride powders, which tests only an order. Over 17 cases, the energy of an atom's whole removal from one flat face in r²SCAN+rVV10 put 28 of 38 like pairs (74%) in the measured order, where the mark was 75% and chance gives 50%. Those cases rest on seven slabs, and no other ligand or sort of surface was tested. With two or more ligands on the atom, one search alone can miss a far lower form. "], "members": [{"member": "Br", "note": "[Hf with 2 Br] + HBr → [Hf with 3 Br] + HF. It starts from a rebuilt surface, 0.24 eV below the prepared one in r²SCAN+rVV10, in which the Hf atom has moved 2.1 Å and has 6 F and 1 O as neighbours. With 2 Br, 1 of the surface's own F has gone to a new site, and that state's energy includes this, on which the methods can differ much. With 3 Br, 1 of the surface's own F has gone to a new site, and that state's energy includes this, on which the methods can differ much. By a learned potential, the surface with 3 Br on its Hf atom and 3 F fewer is metastable by about 0.2 eV. Its own record lists a doubt.", "r²SCAN+rVV10": 0.39, "rev-vdW-DF2": 0.44, "RPBE": 0.79, "ωB97M-V": 0.36}, {"member": "CH₃", "note": "[Hf with 2 CH₃] + CH₄ → [Hf with 3 CH₃] + HF. It starts from a rebuilt surface, 0.24 eV below the prepared one in r²SCAN+rVV10, in which the Hf atom has moved 2.1 Å and has 6 F and 1 O as neighbours. With 2 CH₃, a form with a ligand on a neighbouring atom may lie lower. With 2 CH₃, 1 of the surface's own F has gone to a new site, and that state's energy includes this, on which the methods can differ much. With 3 CH₃, a form with a ligand on a neighbouring atom may lie lower. With 3 CH₃, 1 of the surface's own F has gone to a new site, and that state's energy includes this, on which the methods can differ much. Its own record lists a doubt.", "r²SCAN+rVV10": 2.58, "HSE06-D3(BJ)": 2.37, "rev-vdW-DF2": 2.46, "RPBE": 2.57, "ωB97M-V": 2.49}, {"member": "Cl", "note": "[Hf with 2 Cl] + HCl → [Hf with 3 Cl] + HF. It starts from a rebuilt surface, 0.24 eV below the prepared one in r²SCAN+rVV10, in which the Hf atom has moved 2.1 Å and has 6 F and 1 O as neighbours. With 2 Cl, 1 of the surface's own F has gone to a new site, and that state's energy includes this, on which the methods can differ much. With 3 Cl, 1 of the surface's own F has gone to a new site, and that state's energy includes this, on which the methods can differ much. Its own record lists a doubt.", "HSE06-D3(BJ)": 0.2, "rev-vdW-DF2": 0.32, "RPBE": 0.58, "ωB97M-V": 0.29}, {"member": "C₂H₅", "note": "[Hf with 2 C₂H₅] + C₂H₆ → [Hf with 3 C₂H₅] + HF. It starts from a rebuilt surface, 0.24 eV below the prepared one in r²SCAN+rVV10, in which the Hf atom has moved 2.1 Å and has 6 F and 1 O as neighbours. With 2 C₂H₅, a form with a ligand on a neighbouring atom may lie lower. With 2 C₂H₅, 1 of the surface's own F has gone to a new site, and that state's energy includes this, on which the methods can differ much. With 3 C₂H₅, a form with a ligand on a neighbouring atom may lie lower. With 3 C₂H₅, 1 of the surface's own F has gone to a new site, and that state's energy includes this, on which the methods can differ much. Its own record lists a doubt.", "r²SCAN+rVV10": 2.68, "HSE06-D3(BJ)": 2.5, "rev-vdW-DF2": 2.6, "ωB97M-V": 2.65}, {"member": "H", "note": "[Hf with 2 H] + H₂ → [Hf with 3 H] + HF. It starts from a rebuilt surface, 0.24 eV below the prepared one in r²SCAN+rVV10, in which the Hf atom has moved 2.1 Å and has 6 F and 1 O as neighbours. With 2 H, a form with a ligand on a neighbouring atom may lie lower. With 2 H, 1 H lies under the surface, and no way there was calculated. So that state's energy isn't that of binding on top. With 3 H, a form with a ligand on a neighbouring atom may lie lower. Its own record lists a doubt.", "r²SCAN+rVV10": 1.93, "HSE06-D3(BJ)": 1.62, "rev-vdW-DF2": 1.76, "RPBE": 1.49, "ωB97M-V": 1.83}, {"member": "HCOO", "note": "[Hf with 2 HCOO] + HCOOH → [Hf with 3 HCOO] + HF. It starts from a rebuilt surface, 0.24 eV below the prepared one in r²SCAN+rVV10, in which the Hf atom has moved 2.1 Å and has 6 F and 1 O as neighbours. With 3 HCOO, the Hf atom has moved 2.3 Å from its place in the rebuilt surface. Its own record lists a doubt.", "r²SCAN+rVV10": 0.03, "HSE06-D3(BJ)": -0.03, "rev-vdW-DF2": 0.11, "ωB97M-V": 0.0}, {"member": "I", "note": "[Hf with 2 I] + HI → [Hf with 3 I] + HF. It starts from a rebuilt surface, 0.24 eV below the prepared one in r²SCAN+rVV10, in which the Hf atom has moved 2.1 Å and has 6 F and 1 O as neighbours. With 2 I, 1 of the surface's own F has gone to a new site, and that state's energy includes this, on which the methods can differ much. With 3 I, the Hf atom has moved 2.1 Å from its place in the rebuilt surface. By a learned potential, the surface with 3 I on its Hf atom and 3 F fewer is metastable by about 0.4 eV. Its own record lists a doubt.", "r²SCAN+rVV10": 0.67, "HSE06-D3(BJ)": 0.46, "rev-vdW-DF2": 0.66, "ωB97M-V": 0.64}, {"member": "NMe₂", "note": "[Hf with 2 NMe₂] + HNMe₂ → [Hf with 3 NMe₂] + HF. It starts from a rebuilt surface, 0.24 eV below the prepared one in r²SCAN+rVV10, in which the Hf atom has moved 2.1 Å and has 6 F and 1 O as neighbours. With 2 NMe₂, 1 of the surface's own F has gone to a new site, and that state's energy includes this, on which the methods can differ much. With 3 NMe₂, 1 of the surface's own F has gone to a new site, and that state's energy includes this, on which the methods can differ much. NMe₂ is dimethylamide. Its own record lists a doubt.", "r²SCAN+rVV10": 1.34, "HSE06-D3(BJ)": 1.21, "rev-vdW-DF2": 1.26, "RPBE": 1.73, "ωB97M-V": 1.27}, {"member": "acac", "note": "[Hf with 2 acac] + Hacac → [Hf with 3 acac] + HF. It starts from a rebuilt surface, 0.24 eV below the prepared one in r²SCAN+rVV10, in which the Hf atom has moved 2.1 Å and has 6 F and 1 O as neighbours. With 2 acac, 1 of the surface's own F has gone to a new site, and that state's energy includes this, on which the methods can differ much. With 3 acac, the Hf atom has moved 2.0 Å from its place in the rebuilt surface. acac is acetylacetonate. By a learned potential, the surface with 3 acac on its Hf atom and 3 F fewer is metastable by about 0.3 eV. Its own record lists a doubt.", "r²SCAN+rVV10": 0.44, "HSE06-D3(BJ)": 0.4, "rev-vdW-DF2": 0.53, "RPBE": 1.68, "ωB97M-V": 0.29}, {"member": "hfac", "note": "[Hf with 2 hfac] + Hhfac → [Hf with 3 hfac] + HF. It starts from a rebuilt surface, 0.24 eV below the prepared one in r²SCAN+rVV10, in which the Hf atom has moved 2.1 Å and has 6 F and 1 O as neighbours. With 2 hfac, 1 of the surface's own F has gone to a new site, and that state's energy includes this, on which the methods can differ much. With 3 hfac, the Hf atom has moved 2.4 Å from its place in the rebuilt surface. hfac is hexafluoroacetylacetonate. By a learned potential, the surface with 3 hfac on its Hf atom and 3 F fewer is metastable by about 0.9 eV. Its own record lists a doubt.", "r²SCAN+rVV10": 0.42, "HSE06-D3(BJ)": 0.84, "rev-vdW-DF2": 0.86, "RPBE": 2.93, "ωB97M-V": 0.4}]}, {"quantity": "the energy for the atom to leave with its ligands, in eV", "methods_and_checks": ["A model of a step in thermal atomic layer etching. Materials and reagents are varied systematically, so this pair needn't be a known or workable etch. Each value is the energy of its equation's right side less the left, so a large positive one is a very unfavourable step. What isn't in square brackets is a gas. Each gas is the one written molecule, though some would condense or form dimers, as those of Al and Ga do strongly. Plane-wave PAW DFT, with no zero-point terms. Learned potentials proposed the structures, r²SCAN+rVV10 converged them, and any other method is a single point on those. RPBE has no dispersion term, so can put a state that dispersion binds, as it does a large adsorbed molecule, far too high. This sort missed our check against the temperatures at which chlorosilanes and TiCl₄ begin to etch fluoride powders, which tests only an order. Over 17 cases, the energy of an atom's whole removal from one flat face in r²SCAN+rVV10 put 28 of 38 like pairs (74%) in the measured order, where the mark was 75% and chance gives 50%. Those cases rest on seven slabs, and no other ligand or sort of surface was tested. With two or more ligands on the atom, one search alone can miss a far lower form. "], "members": [{"member": "Br", "note": "[Hf with 3 Br] → [vacancy] + HfFBr₃. It starts from a rebuilt surface, 0.24 eV below the prepared one in r²SCAN+rVV10, in which the Hf atom has moved 2.1 Å and has 6 F and 1 O as neighbours. With 3 Br, 1 of the surface's own F has gone to a new site, and that state's energy includes this, on which the methods can differ much. By a learned potential, the surface with 3 Br on its Hf atom and 3 F fewer is metastable by about 0.2 eV. Its own record lists a doubt.", "r²SCAN+rVV10": 2.76, "HSE06-D3(BJ)": 2.54, "rev-vdW-DF2": 1.95, "RPBE": -0.37, "ωB97M-V": 2.93}, {"member": "CH₃", "note": "[Hf with 3 CH₃] → [vacancy] + HfF(CH₃)₃. It starts from a rebuilt surface, 0.24 eV below the prepared one in r²SCAN+rVV10, in which the Hf atom has moved 2.1 Å and has 6 F and 1 O as neighbours. With 3 CH₃, a form with a ligand on a neighbouring atom may lie lower. With 3 CH₃, 1 of the surface's own F has gone to a new site, and that state's energy includes this, on which the methods can differ much. Its own record lists a doubt.", "r²SCAN+rVV10": 2.92, "HSE06-D3(BJ)": 2.55, "rev-vdW-DF2": 2.1, "ωB97M-V": 3.01}, {"member": "Cl", "note": "[Hf with 3 Cl] → [vacancy] + HfFCl₃. It starts from a rebuilt surface, 0.24 eV below the prepared one in r²SCAN+rVV10, in which the Hf atom has moved 2.1 Å and has 6 F and 1 O as neighbours. With 3 Cl, 1 of the surface's own F has gone to a new site, and that state's energy includes this, on which the methods can differ much. Its own record lists a doubt.", "r²SCAN+rVV10": 2.82, "HSE06-D3(BJ)": 2.53, "rev-vdW-DF2": 2.04, "RPBE": -0.15, "ωB97M-V": 2.96}, {"member": "C₂H₅", "note": "[Hf with 3 C₂H₅] → [vacancy] + HfF(C₂H₅)₃. It starts from a rebuilt surface, 0.24 eV below the prepared one in r²SCAN+rVV10, in which the Hf atom has moved 2.1 Å and has 6 F and 1 O as neighbours. With 3 C₂H₅, a form with a ligand on a neighbouring atom may lie lower. With 3 C₂H₅, 1 of the surface's own F has gone to a new site, and that state's energy includes this, on which the methods can differ much. Its own record lists a doubt.", "r²SCAN+rVV10": 3.15, "HSE06-D3(BJ)": 2.78, "rev-vdW-DF2": 2.28, "ωB97M-V": 3.24}, {"member": "H", "note": "[Hf with 3 H] → [vacancy] + HfH₃F. It starts from a rebuilt surface, 0.24 eV below the prepared one in r²SCAN+rVV10, in which the Hf atom has moved 2.1 Å and has 6 F and 1 O as neighbours. With 3 H, a form with a ligand on a neighbouring atom may lie lower. Its own record lists a doubt.", "r²SCAN+rVV10": 4.23, "rev-vdW-DF2": 3.61, "RPBE": 2.04, "ωB97M-V": 4.17}, {"member": "HCOO", "note": "[Hf with 3 HCOO] → [vacancy] + HfF(HCOO)₃. It starts from a rebuilt surface, 0.24 eV below the prepared one in r²SCAN+rVV10, in which the Hf atom has moved 2.1 Å and has 6 F and 1 O as neighbours. With 3 HCOO, the Hf atom has moved 2.3 Å from its place in the rebuilt surface. Its own record lists a doubt.", "r²SCAN+rVV10": 4.19, "HSE06-D3(BJ)": 3.86, "rev-vdW-DF2": 3.29, "RPBE": 0.78, "ωB97M-V": 4.33}, {"member": "I", "note": "[Hf with 3 I] → [vacancy] + HfFI₃. It starts from a rebuilt surface, 0.24 eV below the prepared one in r²SCAN+rVV10, in which the Hf atom has moved 2.1 Å and has 6 F and 1 O as neighbours. With 3 I, the Hf atom has moved 2.1 Å from its place in the rebuilt surface. By a learned potential, the surface with 3 I on its Hf atom and 3 F fewer is metastable by about 0.4 eV. Its own record lists a doubt.", "r²SCAN+rVV10": 2.65, "HSE06-D3(BJ)": 2.54, "rev-vdW-DF2": 1.9, "ωB97M-V": 2.86}, {"member": "NMe₂", "note": "[Hf with 3 NMe₂] → [vacancy] + HfF(NMe₂)₃. It starts from a rebuilt surface, 0.24 eV below the prepared one in r²SCAN+rVV10, in which the Hf atom has moved 2.1 Å and has 6 F and 1 O as neighbours. With 3 NMe₂, 1 of the surface's own F has gone to a new site, and that state's energy includes this, on which the methods can differ much. Its own record lists a doubt.", "r²SCAN+rVV10": 4.02, "HSE06-D3(BJ)": 3.65, "rev-vdW-DF2": 3.09, "RPBE": -0.21, "ωB97M-V": 4.27}, {"member": "acac", "note": "[Hf with 3 acac] → [vacancy] + HfF(acac)₃. It starts from a rebuilt surface, 0.24 eV below the prepared one in r²SCAN+rVV10, in which the Hf atom has moved 2.1 Å and has 6 F and 1 O as neighbours. With 3 acac, the Hf atom has moved 2.0 Å from its place in the rebuilt surface. By a learned potential, the surface with 3 acac on its Hf atom and 3 F fewer is metastable by about 0.3 eV. Its own record lists a doubt.", "r²SCAN+rVV10": 3.81, "HSE06-D3(BJ)": 3.52, "rev-vdW-DF2": 2.85, "RPBE": -0.96, "ωB97M-V": 4.09}, {"member": "hfac", "note": "[Hf with 3 hfac] → [vacancy] + HfF(hfac)₃. It starts from a rebuilt surface, 0.24 eV below the prepared one in r²SCAN+rVV10, in which the Hf atom has moved 2.1 Å and has 6 F and 1 O as neighbours. With 3 hfac, the Hf atom has moved 2.4 Å from its place in the rebuilt surface. By a learned potential, the surface with 3 hfac on its Hf atom and 3 F fewer is metastable by about 0.9 eV. Its own record lists a doubt.", "r²SCAN+rVV10": 3.04, "HSE06-D3(BJ)": 2.17, "rev-vdW-DF2": 1.71, "RPBE": -2.7, "ωB97M-V": 3.12}]}, {"quantity": "the energy of the whole removal from this site, in eV", "methods_and_checks": ["A model of a step in thermal atomic layer etching. Materials and reagents are varied systematically, so this pair needn't be a known or workable etch. Each value is the energy of its equation's right side less the left, so a large positive one is a very unfavourable step. What isn't in square brackets is a gas. Each gas is the one written molecule, though some would condense or form dimers, as those of Al and Ga do strongly. Plane-wave PAW DFT, with no zero-point terms. Learned potentials proposed the structures, r²SCAN+rVV10 converged them, and any other method is a single point on those. RPBE has no dispersion term, so can put a state that dispersion binds, as it does a large adsorbed molecule, far too high. This sort missed our check against the temperatures at which chlorosilanes and TiCl₄ begin to etch fluoride powders, which tests only an order. Over 17 cases, the energy of an atom's whole removal from one flat face in r²SCAN+rVV10 put 28 of 38 like pairs (74%) in the measured order, where the mark was 75% and chance gives 50%. Those cases rest on seven slabs, and no other ligand or sort of surface was tested. With two or more ligands on the atom, one search alone can miss a far lower form. "], "members": [{"member": "Br", "note": "[surface] + 3 HBr → [vacancy] + HfFBr₃ + 3 HF. It starts from a rebuilt surface, 0.24 eV below the prepared one in r²SCAN+rVV10, in which the Hf atom has moved 2.1 Å and has 6 F and 1 O as neighbours. Its own record lists a doubt.", "r²SCAN+rVV10": 3.75, "HSE06-D3(BJ)": 2.96, "rev-vdW-DF2": 2.91, "RPBE": 0.9, "ωB97M-V": 3.85}, {"member": "CH₃", "note": "[surface] + 3 CH₄ → [vacancy] + HfF(CH₃)₃ + 3 HF. It starts from a rebuilt surface, 0.24 eV below the prepared one in r²SCAN+rVV10, in which the Hf atom has moved 2.1 Å and has 6 F and 1 O as neighbours. Its own record lists a doubt.", "r²SCAN+rVV10": 10.43, "HSE06-D3(BJ)": 9.5, "rev-vdW-DF2": 9.3, "RPBE": 7.23, "ωB97M-V": 10.31}, {"member": "Cl", "note": "[surface] + 3 HCl → [vacancy] + HfFCl₃ + 3 HF. It starts from a rebuilt surface, 0.24 eV below the prepared one in r²SCAN+rVV10, in which the Hf atom has moved 2.1 Å and has 6 F and 1 O as neighbours. Its own record lists a doubt.", "r²SCAN+rVV10": 3.75, "HSE06-D3(BJ)": 3.02, "rev-vdW-DF2": 2.88, "ωB97M-V": 3.84}, {"member": "C₂H₅", "note": "[surface] + 3 C₂H₆ → [vacancy] + HfF(C₂H₅)₃ + 3 HF. It starts from a rebuilt surface, 0.24 eV below the prepared one in r²SCAN+rVV10, in which the Hf atom has moved 2.1 Å and has 6 F and 1 O as neighbours. Its own record lists a doubt.", "r²SCAN+rVV10": 10.66, "HSE06-D3(BJ)": 9.78, "rev-vdW-DF2": 9.54, "RPBE": 7.69, "ωB97M-V": 10.6}, {"member": "H", "note": "[surface] + 3 H₂ → [vacancy] + HfH₃F + 3 HF. It starts from a rebuilt surface, 0.24 eV below the prepared one in r²SCAN+rVV10, in which the Hf atom has moved 2.1 Å and has 6 F and 1 O as neighbours. Its own record lists a doubt.", "r²SCAN+rVV10": 10.18, "HSE06-D3(BJ)": 9.03, "rev-vdW-DF2": 9.07, "RPBE": 6.7, "ωB97M-V": 9.82}, {"member": "HCOO", "note": "[surface] + 3 HCOOH → [vacancy] + HfF(HCOO)₃ + 3 HF. It starts from a rebuilt surface, 0.24 eV below the prepared one in r²SCAN+rVV10, in which the Hf atom has moved 2.1 Å and has 6 F and 1 O as neighbours. Its own record lists a doubt.", "r²SCAN+rVV10": 3.57, "HSE06-D3(BJ)": 3.12, "rev-vdW-DF2": 2.87, "ωB97M-V": 3.58}, {"member": "I", "note": "[surface] + 3 HI → [vacancy] + HfFI₃ + 3 HF. It starts from a rebuilt surface, 0.24 eV below the prepared one in r²SCAN+rVV10, in which the Hf atom has moved 2.1 Å and has 6 F and 1 O as neighbours. Its own record lists a doubt.", "r²SCAN+rVV10": 4.16, "HSE06-D3(BJ)": 3.29, "rev-vdW-DF2": 3.34, "ωB97M-V": 4.3}, {"member": "NMe₂", "note": "[surface] + 3 HNMe₂ → [vacancy] + HfF(NMe₂)₃ + 3 HF. It starts from a rebuilt surface, 0.24 eV below the prepared one in r²SCAN+rVV10, in which the Hf atom has moved 2.1 Å and has 6 F and 1 O as neighbours. Its own record lists a doubt.", "r²SCAN+rVV10": 6.64, "HSE06-D3(BJ)": 5.91, "rev-vdW-DF2": 5.55, "ωB97M-V": 6.72}, {"member": "acac", "note": "[surface] + 3 Hacac → [vacancy] + HfF(acac)₃ + 3 HF. It starts from a rebuilt surface, 0.24 eV below the prepared one in r²SCAN+rVV10, in which the Hf atom has moved 2.1 Å and has 6 F and 1 O as neighbours. Its own record lists a doubt.", "r²SCAN+rVV10": 2.88, "HSE06-D3(BJ)": 2.4, "rev-vdW-DF2": 2.26, "ωB97M-V": 2.72}, {"member": "hfac", "note": "[surface] + 3 Hhfac → [vacancy] + HfF(hfac)₃ + 3 HF. It starts from a rebuilt surface, 0.24 eV below the prepared one in r²SCAN+rVV10, in which the Hf atom has moved 2.1 Å and has 6 F and 1 O as neighbours. Its own record lists a doubt.", "r²SCAN+rVV10": 2.58, "HSE06-D3(BJ)": 2.19, "rev-vdW-DF2": 1.99, "ωB97M-V": 2.52}]}]}